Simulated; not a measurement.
{"series": "Ions by the loss of H from SnH₃₋ₙMeₙ, in the gas", "what_changes": "the number of H ligands that Me replaces, n", "about": "These values are gathered from the members' own records, and the series may have further members that aren't given here. A pair of members is compared in the methods that have both. The methods disagree on it if two put it in opposite orders, each by more than any stated margin, and it's otherwise too close to tell if one is within that margin. Signs are counted likewise. A percentage is null where the mean size is within the margin. Agreement between methods doesn't show that they're right.", "quantities": [{"quantity": "the threshold at 0 K of dissociative attachment, with the electron on what is lost, in eV", "methods_and_checks": ["A threshold is the least energy that an electron has to bring for the parts at rest, with no barrier or resonance calculated, and a negative one means that the step gives out energy. Single points in PySCF, in a triple-zeta basis with diffuse functions (quadruple zeta for CCSD(T)), on ωB97X-D3(BJ) structures, with a shared spin–orbit shift and, unless the value is vertical, zero-point energy. A member may never have been made. Each ion has the lowest form that any start reached. Other isomers weren't searched for, and may lie lower. Thresholds of attachment aren't checked against measurements."], "members": [{"member": "e⁻ + SnH3 → SnH2 + H⁻", "ωB97M-V": 1.27, "PBE0-D3(BJ)": 1.45, "r²SCAN-D4": 1.48, "B2GP-PLYP-D3(BJ)": 1.43, "CCSD(T)": 1.29}, {"member": "e⁻ + SnH2Me → SnHMe + H⁻", "ωB97M-V": 1.24, "PBE0-D3(BJ)": 1.41, "r²SCAN-D4": 1.43, "B2GP-PLYP-D3(BJ)": 1.39, "CCSD(T)": 1.26}, {"member": "e⁻ + SnHMe2 → SnMe2 + H⁻", "ωB97M-V": 1.19, "PBE0-D3(BJ)": 1.36, "r²SCAN-D4": 1.36, "B2GP-PLYP-D3(BJ)": 1.33, "CCSD(T)": 1.2}], "agreement": {"margin": 0.05, "all methods": {"on_each_member's_sign": {"agree": 3, "disagree": 0}, "on_each_pair's_order": {"agree": 1, "disagree": 0, "too_close_to_tell": 2}}, "PBE0-D3(BJ) against ωB97M-V": {"on_each_member's_sign": {"agree": 3, "disagree": 0}, "on_each_pair's_order": {"agree": 1, "disagree": 0, "too_close_to_tell": 2}, "mean_difference": 0.173, "mean_absolute_difference_as_percent_of_the_mean_size": 14.1, "mean_absolute_difference_in_changes_between_members_as_percent_of_their_mean_size": 12.5}, "r²SCAN-D4 against ωB97M-V": {"on_each_member's_sign": {"agree": 3, "disagree": 0}, "on_each_pair's_order": {"agree": 1, "disagree": 0, "too_close_to_tell": 2}, "mean_difference": 0.19, "mean_absolute_difference_as_percent_of_the_mean_size": 15.4, "mean_absolute_difference_in_changes_between_members_as_percent_of_their_mean_size": 50.0}, "B2GP-PLYP-D3(BJ) against ωB97M-V": {"on_each_member's_sign": {"agree": 3, "disagree": 0}, "on_each_pair's_order": {"agree": 1, "disagree": 0, "too_close_to_tell": 2}, "mean_difference": 0.15, "mean_absolute_difference_as_percent_of_the_mean_size": 12.2, "mean_absolute_difference_in_changes_between_members_as_percent_of_their_mean_size": 25.0}, "CCSD(T) against ωB97M-V": {"on_each_member's_sign": {"agree": 3, "disagree": 0}, "on_each_pair's_order": {"agree": 1, "disagree": 0, "too_close_to_tell": 2}, "mean_difference": 0.0167, "mean_absolute_difference_as_percent_of_the_mean_size": 1.4, "mean_absolute_difference_in_changes_between_members_as_percent_of_their_mean_size": 12.5}}}, {"quantity": "the threshold at 0 K of dissociative ionisation, in eV", "methods_and_checks": ["A threshold is the least energy that an electron has to bring for the parts at rest, with no barrier or resonance calculated, and a negative one means that the step gives out energy. Single points in PySCF, in a triple-zeta basis with diffuse functions (quadruple zeta for CCSD(T)), on ωB97X-D3(BJ) structures, with a shared spin–orbit shift and, unless the value is vertical, zero-point energy. A member may never have been made. Each ion has the lowest form that any start reached. Other isomers weren't searched for, and may lie lower. The check that follows covers only the members that are marked as within it. On 16 measured thresholds of dissociative ionisation (of halomethanes, three hydrides and three carbonyls), ωB97M-V is off by a mean of 0.25 eV (2.1%), which passes the limit of 3% that was set beforehand, as do its trends."], "members": [{"member": "e⁻ + SnH3 → SnH2⁺ (as loosely held pieces) + H + 2 e⁻", "note": "SnH2⁺ has 2 stretched or broken Sn–H bonds (2.47 Å) and 1 new H–H contact at a bonding distance (0.76 Å). Without the long bonds, its pieces are Sn (Hirshfeld charge +0.86) and H2 (Hirshfeld charge +0.14). So this value isn't comparable with an intact ion's.", "ωB97M-V": 9.75, "PBE0-D3(BJ)": 9.78, "r²SCAN-D4": 9.97, "B2GP-PLYP-D3(BJ)": 9.56, "CCSD(T)": 9.76}, {"member": "e⁻ + SnH2Me → SnHMe⁺ (rearranged) + H + 2 e⁻", "note": "SnHMe⁺ has 1 stretched or broken Sn–H bond (2.51 Å) and 1 new C–H contact at a bonding distance (1.10 Å). So this value isn't comparable with an intact ion's.", "ωB97M-V": 9.14, "PBE0-D3(BJ)": 9.15, "r²SCAN-D4": 9.33, "B2GP-PLYP-D3(BJ)": 9.0, "CCSD(T)": 9.2}, {"member": "e⁻ + SnHMe2 → SnMe2⁺ + H + 2 e⁻", "ωB97M-V": 9.61, "PBE0-D3(BJ)": 9.5, "r²SCAN-D4": 9.6, "B2GP-PLYP-D3(BJ)": 9.5, "CCSD(T)": 9.69}], "agreement": {"margin": 0.05, "all methods": {"on_each_member's_sign": {"agree": 3, "disagree": 0}, "on_each_pair's_order": {"agree": 3, "disagree": 0}}, "PBE0-D3(BJ) against ωB97M-V": {"on_each_member's_sign": {"agree": 3, "disagree": 0}, "on_each_pair's_order": {"agree": 3, "disagree": 0}, "mean_difference": -0.0233, "mean_absolute_difference_as_percent_of_the_mean_size": 0.5, "mean_absolute_difference_in_changes_between_members_as_percent_of_their_mean_size": 23.0}, "r²SCAN-D4 against ωB97M-V": {"on_each_member's_sign": {"agree": 3, "disagree": 0}, "on_each_pair's_order": {"agree": 3, "disagree": 0}, "mean_difference": 0.133, "mean_absolute_difference_as_percent_of_the_mean_size": 1.5, "mean_absolute_difference_in_changes_between_members_as_percent_of_their_mean_size": 37.7}, "B2GP-PLYP-D3(BJ) against ωB97M-V": {"on_each_member's_sign": {"agree": 3, "disagree": 0}, "on_each_pair's_order": {"agree": 3, "disagree": 0}, "mean_difference": -0.147, "mean_absolute_difference_as_percent_of_the_mean_size": 1.5, "mean_absolute_difference_in_changes_between_members_as_percent_of_their_mean_size": 13.1}, "CCSD(T) against ωB97M-V": {"on_each_member's_sign": {"agree": 3, "disagree": 0}, "on_each_pair's_order": {"agree": 3, "disagree": 0}, "mean_difference": 0.05, "mean_absolute_difference_as_percent_of_the_mean_size": 0.5, "mean_absolute_difference_in_changes_between_members_as_percent_of_their_mean_size": 11.5}}}, {"quantity": "the threshold at 0 K of dissociative attachment, with the electron on what remains, in eV", "methods_and_checks": ["A threshold is the least energy that an electron has to bring for the parts at rest, with no barrier or resonance calculated, and a negative one means that the step gives out energy. Single points in PySCF, in a triple-zeta basis with diffuse functions (quadruple zeta for CCSD(T)), on ωB97X-D3(BJ) structures, with a shared spin–orbit shift and, unless the value is vertical, zero-point energy. A member may never have been made. Each ion has the lowest form that any start reached. Other isomers weren't searched for, and may lie lower. Thresholds of attachment aren't checked against measurements."], "members": [{"member": "e⁻ + SnH3 → SnH2⁻ + H", "ωB97M-V": 0.9, "PBE0-D3(BJ)": 0.8, "r²SCAN-D4": 0.81, "B2GP-PLYP-D3(BJ)": 0.83, "CCSD(T)": 0.84}, {"member": "e⁻ + SnH2Me → SnHMe⁻ + H", "ωB97M-V": 1.1, "PBE0-D3(BJ)": 1.01, "r²SCAN-D4": 1.02, "B2GP-PLYP-D3(BJ)": 1.01, "CCSD(T)": 1.03}, {"member": "e⁻ + SnHMe2 → SnMe2⁻ + H", "ωB97M-V": 1.24, "PBE0-D3(BJ)": 1.16, "r²SCAN-D4": 1.16, "B2GP-PLYP-D3(BJ)": 1.13, "CCSD(T)": 1.16}], "agreement": {"margin": 0.05, "all methods": {"on_each_member's_sign": {"agree": 3, "disagree": 0}, "on_each_pair's_order": {"agree": 3, "disagree": 0}}, "PBE0-D3(BJ) against ωB97M-V": {"on_each_member's_sign": {"agree": 3, "disagree": 0}, "on_each_pair's_order": {"agree": 3, "disagree": 0}, "mean_difference": -0.09, "mean_absolute_difference_as_percent_of_the_mean_size": 8.3, "mean_absolute_difference_in_changes_between_members_as_percent_of_their_mean_size": 5.9}, "r²SCAN-D4 against ωB97M-V": {"on_each_member's_sign": {"agree": 3, "disagree": 0}, "on_each_pair's_order": {"agree": 3, "disagree": 0}, "mean_difference": -0.0833, "mean_absolute_difference_as_percent_of_the_mean_size": 7.7, "mean_absolute_difference_in_changes_between_members_as_percent_of_their_mean_size": 2.9}, "B2GP-PLYP-D3(BJ) against ωB97M-V": {"on_each_member's_sign": {"agree": 3, "disagree": 0}, "on_each_pair's_order": {"agree": 3, "disagree": 0}, "mean_difference": -0.09, "mean_absolute_difference_as_percent_of_the_mean_size": 8.3, "mean_absolute_difference_in_changes_between_members_as_percent_of_their_mean_size": 11.8}, "CCSD(T) against ωB97M-V": {"on_each_member's_sign": {"agree": 3, "disagree": 0}, "on_each_pair's_order": {"agree": 3, "disagree": 0}, "mean_difference": -0.07, "mean_absolute_difference_as_percent_of_the_mean_size": 6.5, "mean_absolute_difference_in_changes_between_members_as_percent_of_their_mean_size": 5.9}}}]}